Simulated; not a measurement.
{"formula": "TaSe2", "space_group": "R3m", "property": "refractive index and optical absorption", "method": {"name": "r²SCAN+rVV10 by independent particles, moved to HSE06's gap, without excitons, local fields, phonons or spin–orbit coupling", "program": "dft", "known_error": "In our test on PbTe, whose gap spin–orbit coupling nearly closes, this method falsely made it a solar cell of 28% efficiency."}, "notes": ["In a magnet one shift for all transitions is crude, and those within an ion's own shell, which colour many such crystals, are missing. Its magnetic order, with its orbitals, has less symmetry than the given structure, and so adds to any difference between polarisations. Domains, or warmth, would average that part out. Local fields would lower the index and the absorption most for light polarised perpendicular to its layers. In our tests on four layered semiconductors, that index less the one within the layers was 0.2 to 0.6 too high, so a large birefringence may be half the real one, and a small one many times too small or of the wrong sign.", "Spin–orbit coupling, which is left out, may change the gap and this spectrum.", "The onsets share the error of HSE06's gap. In our one test on a magnet of a 4d or 5d metal HSE06's gap was about 2 eV wider than the measured one, and in 44 magnetic insulators of 3d metals it missed by 0.7 eV on average.", "The remaining notes are on the crystal's structure and ground state.", "The ground state's two gaps alone don't show whether spin–orbit coupling has inverted the bands.", "The magnetic orders were compared without spin–orbit coupling, which is strong on Ta, and can change which is lowest.", "r²SCAN+rVV10 can choose the wrong magnetic order, or give one to a crystal that really has none."], "caution": "Some of these results are doubtful; see the notes after them.", "structure": {"cell": {"a": 3.452, "c": 19.481}, "sites": [["Ta", "3a", 0, 0, 0], ["Se", "3a", 0, 0, 0.2479], ["Se", "3a", 0, 0, 0.419]], "relaxed_in": "r²SCAN+rVV10", "starting_structure": "a calculated one from the Materials Project"}, "values": {"refractive_index_at_long_wavelengths": 4.7, "electronic_permittivity": 22.1, "refractive_index_at_589_nm": 2.92, "refractive_index_at_589_nm_by_polarisation": {"across c": 3.01, "along c": 2.74}, "birefringence_at_long_wavelengths": 2.086, "birefringence_at_589_nm": 0.454, "abbe_number": null, "onset_of_direct_absorption_at_1_per_μm_eV": 0.56, "onset_above_band_gap_eV": 0.12, "onset_of_direct_absorption_at_10_per_μm_eV": 0.67, "direct_absorption_at_589_nm_per_μm": 10, "efficiency_of_an_ideal_solar_cell_0.5_μm_thick_by_direct_absorption_percent": 11.6}, "ground_state": {"method": "r²SCAN+rVV10", "program": "dft", "energy_above_hull_meV_per_atom": 0, "magnetic_order": "antiferromagnetic"}, "notes_on_the_results": {"notes": ["Spin–orbit coupling takes much of r²SCAN+rVV10's gap, so this spectrum, which lacks it, may be far from the real one.", "Every transition is moved up by 0.27 eV, which makes the least direct gap 0.56 eV, as in HSE06. The band gap in HSE06 is 0.45 eV, and without phonons nothing is absorbed between the two.", "The transition across r²SCAN+rVV10's least direct gap is weak: its Kane energy 2|p|²/m is 0.50 eV, as a mean over polarisations (0.74 across c and 0.02 along c). The first transition at that point whose mean Kane energy is 1 eV or more lies 2.64 eV higher.", "Some polarisation reaches 1 per μm at 0.56 eV, and at 0.68 eV all of them do, a spread of 0.11 eV. By axis, it is first reached at 0.56 eV across c and 0.68 eV along c.", "Up to 8 eV, the mean ε₂, smoothed, has peaks of 31 at 0.8 eV, 3.1 at 2.4 eV, 8.3 at 3.5 eV and 14 at 4.8 eV.", "Light of 589 nm lies above the direct gap, so the index there is the real part of a complex one, which we haven't tested and which can change fast with the wavelength. The mean index rises by 0.2594 from 656 to 486 nm, for an Abbe number of 7.4, which doesn't count, since the crystal absorbs at or near those wavelengths.", "Sunlight (AM1.5G) offers 66.8 mA/cm² above the band gap of 0.45 eV, of which a film 500 nm thick on a mirror, with no reflection at its front, absorbs 64.1. With only the radiative loss of a perfect absorber with that gap, a film's efficiency would be 11.6%.", "The order of its spins splits polarisations that the given structure makes alike, so the spread of the onsets is unsure, and the birefringence may owe something to that order.", "HSE06's run for the gap ends with other moments than the ground state's: the moment on one Ta goes from 0.12 to 0.44 μB.", "HSE06 can hold up moments and open a false gap in a compound of a 4d or 5d metal that is really a metal, as many ruthenates and molybdates are.", "The remaining notes are on the crystal's structure and ground state.", "In its magnetic order, a distortion shifts atoms by up to 0.01 Å, which is averaged out in the structure that is given.", "Calculated moments can open a gap as narrow as this crystal's in one that is really a metal, as r²SCAN's do in TaSe₂, though a real gap may also be wider."]}, "run_times": {"this_property": ["HSE06 single point with band energies, 2 runs (12 atoms, 36 k-points, spin-polarised): 9.5 min (bands at 8 k-points) and 9.8 min (bands at 5 k-points) on 16 vCPUs.", "PBEsol+U single point (12 atoms, 15 k-points, spin-polarised): 15 s on 4 vCPUs (Intel Xeon).", "HSE06 single point (12 atoms, 36 k-points, spin-polarised): 3.1 min on 16 vCPUs (Intel Xeon).", "r²SCAN+rVV10 single point with independent-particle optics, 2 runs (12 atoms, 800 k-points, spin-polarised): 4.0 min (1 k-point for the optics, 36 empty bands) and 63 min (71 empty bands) on 16 vCPUs (Intel Xeon).", "Together these used 24 vCPU-hours."]}}